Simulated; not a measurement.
{"formula": "ScMoGe", "space_group": "P4/nmm", "property": "Bader charges", "method": {"name": "r²SCAN, with Bader's analysis of the density", "program": "our DFT code", "known_error": "In our tests on over 100 crystals, our DFT code's and VASP's mean charges of an element differed by 0.01 e in the median, and by about 0.3 e at most, in perchlorates, where our DFT code's match a calculation with all the electrons."}, "notes": ["A Bader charge is not an oxidation state: in a salt it's usually smaller, and in an alloy it also counts how the atoms share the space.", "Our own script averages the atoms' charges, and gives any maximum of the density on a bond between two like atoms of a non-metal or metalloid to those atoms.", "Electrons between the atoms, as in an electride, count as an atom's unless the density has a maximum there."], "caution": "The crystal's structure or ground state is in some doubt; see the notes after the results.", "values": {"mean_charges_e": {"Sc": 1.45, "Mo": 0.09, "Ge": -1.54}, "mean_basin_volumes_Å3": {"Sc": 12.0, "Mo": 17.0, "Ge": 24.0}}, "structure": {"origin_choice": 2, "cell": {"a": 3.799, "c": 7.346}, "sites": [["Sc", "2c", 0.25, 0.25, 0.3555], ["Mo", "2a", 0.75, 0.25, 0], ["Ge", "2c", 0.25, 0.25, 0.7404]], "relaxed_in": "r²SCAN", "starting_structure": "a calculated one from the Alexandria database"}, "ground_state": {"method": "r²SCAN", "program": "our DFT code", "energy_above_hull_meV_per_atom": 52, "magnetic_order": "none"}, "notes_on_the_results": {"notes": ["The remaining notes are on the crystal's structure and ground state.", "The crystal lies 52 meV per atom above another structure of this formula, one from OQMD in space group Pnma."]}, "run_times": {"this_property": ["Our DFT code, r²SCAN single point with Bader charges (6 atoms, 810 k-points): 25 s on 4 vCPUs (Intel Xeon)."]}}